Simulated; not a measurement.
{"formula": "C14S4F8", "space_group": "P2_1/c", "property": "spin–orbit splittings at the band edges", "method": {"name": "r²SCAN with spin–orbit coupling", "program": "dft", "known_error": "In our tests on 11 semiconductors with no atom heavier than tellurium, r²SCAN's split-off energies were typically 5% under the measured ones (in Carrier and Wei, arXiv:cond-mat/0403409), while its gaps are usually too narrow, and its spin splittings have had only one test against measurement (Sakano et al., arXiv:1205.3005)."}, "notes": ["The bands, and so the gap, were made self-consistent with spin–orbit coupling, with no atom moved.", "The crystal has an inversion, which with time reversal keeps every level twofold, so no band's spins are split.", "Coordinates of k are in the reciprocal axes of the conventional cell.", "The remaining notes are on the crystal's structure and ground state.", "In a crystal of molecules, the gap in r²SCAN+rVV10 was typically 35 to 45% narrower than by G₀W₀ in our tests."], "structure": {"cell": {"a": 12.343, "b": 3.867, "c": 14.665, "beta": 98.49}, "sites": [["C", "4e", 0.0185, 0.0115, 0.4592], ["C", "4e", 0.1875, 0.507, 0.1296], ["C", "4e", 0.226, 0.0161, 0.5447], ["C", "4e", 0.2526, 0.6633, 0.2035], ["C", "4e", 0.3285, 0.6182, 0.0361], ["C", "4e", 0.3554, 0.7071, 0.6947], ["C", "4e", 0.3935, 0.7285, 0.6105], ["S", "4e", 0.0561, 0.1445, 0.6438], ["S", "4e", 0.1452, 0.198, 0.4473], ["F", "4e", 0.2172, 0.6969, 0.2845], ["F", "4e", 0.3662, 0.6058, 0.9557], ["F", "4e", 0.4157, 0.5546, 0.766], ["F", "4e", 0.4901, 0.5946, 0.6009]], "relaxed_in": "r²SCAN+rVV10", "starting_structure": "a measured one from the Crystallography Open Database"}, "values": {"r²SCAN_gap_without_the_coupling_eV": 2.44, "r²SCAN_gap_with_the_coupling_eV": 2.44, "valence_top_at": "near k = (0.47, 0.47, −0.03)", "conduction_bottom_at": "near k = (0.42, 0, 0)", "valence_spin_splitting_meV": 0, "valence_spin_splitting_coefficient_α_eV_Å": 0, "conduction_spin_splitting_meV": 0, "conduction_spin_splitting_coefficient_α_eV_Å": 0}, "ground_state": {"method": "r²SCAN+rVV10", "program": "dft", "energy_above_hull_meV_per_atom": 339, "magnetic_order": "none"}, "notes_on_the_results": {"notes": ["Without the coupling, neither edge is a threefold level that lies clear of the other bands, so no split-off energy is given.", "The remaining notes are on the crystal's structure and ground state.", "Its volume ends 5% smaller than in the measured structure from which it began. The calculation leaves out thermal and zero-point expansion."]}, "run_times": {"this_property": ["r²SCAN single point, 2 runs (52 atoms): 8 s (60 k-points) and 12 s (18 k-points) on 16 vCPUs.", "r²SCAN single point with band energies, 2 runs (52 atoms, 18 k-points): 50 s (bands at 57 k-points) and 63 s (bands at 37 k-points) on 16 vCPUs (Intel Xeon).", "r²SCAN+SOC single point with band energies (52 atoms, 18 k-points, with a search for the band edges over many further k-points): 18 s on 16 vCPUs (AMD EPYC).", "Together these used 40 vCPU-minutes."]}}